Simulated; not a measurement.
{"formula": "Pd16SbP5", "space_group": "P-1", "property": "electric field gradients and quadrupole couplings", "method": {"name": "r²SCAN", "program": "dft", "known_error": "In our tests on 74 crystals, 83 quadrupole couplings of various elements lay typically 10% from the measured ones, and within 25% four times in five, though small ones can be far off."}, "notes": ["The gradients are for atoms at rest. Vzz is the tensor's principal value of largest size. A coupling is the size of eQVzz/h, for the isotope's tabulated quadrupole moment Q (Stone, IAEA, INDC(NDS)-0833, 2021). A site's number counts its element's sites in the structure's order.", "Spin–orbit coupling is left out, which can move the gradients at and beside Sb. In our tests it moved some heavy elements' by next to nothing, and Bi's in Bi₂Se₃ by over half."], "caution": "Some of these results are doubtful; see the notes after them.", "values": {"sites": {"Pd1": {"Vzz_1e21_V_per_m2": null}, "Pd2": {"Vzz_1e21_V_per_m2": null}, "Pd3": {"Vzz_1e21_V_per_m2": null}, "Pd4": {"Vzz_1e21_V_per_m2": null}, "Pd5": {"Vzz_1e21_V_per_m2": null}, "Pd6": {"Vzz_1e21_V_per_m2": null}, "Pd7": {"Vzz_1e21_V_per_m2": null}, "Pd8": {"Vzz_1e21_V_per_m2": null}, "Sb": {"Vzz_1e21_V_per_m2": 13.9, "asymmetry": 0.66, "Vzz_axis": "at 86° to its shortest bond (to Pd)", "isotope": "121Sb", "quadrupole_coupling_size_MHz": 182, "highest_NQR_line_MHz": 51.0}, "P1": {"Vzz_1e21_V_per_m2": -1.84, "asymmetry": 0.54}, "P2": {"Vzz_1e21_V_per_m2": -1.9, "asymmetry": 0.55}, "P3": {"Vzz_1e21_V_per_m2": 1.56, "asymmetry": 0.49}}}, "structure": {"cell": {"a": 7.4, "b": 7.381, "c": 7.432, "alpha": 79.84, "beta": 67.99, "gamma": 60.22}, "sites": [["Pd", "2i", 0.0657, 0.6365, 0.2419], ["Pd", "2i", 0.0543, 0.6366, 0.8563], ["Pd", "2i", 0.1769, 0.9361, 0.619], ["Pd", "2i", 0.2401, 0.2182, 0.3417], ["Pd", "2i", 0.3077, 0.8376, 0.2132], ["Pd", "2i", 0.3353, 0.0882, 0.853], ["Pd", "2i", 0.3977, 0.366, 0.558], ["Pd", "2i", 0.439, 0.6345, 0.8547], ["Sb", "1a", 0, 0, 0], ["P", "1f", 0.5, 0, 0.5], ["P", "2i", 0.1403, 0.6872, 0.5006], ["P", "2i", 0.3201, 0.3607, 0.0019]], "relaxed_in": "r²SCAN", "starting_structure": "a guess, made by putting other elements into another crystal's structure, and relaxing or resizing it with learned potentials"}, "ground_state": {"method": "r²SCAN", "program": "dft", "energy_above_hull_meV_per_atom": 24, "magnetic_order": "none"}, "notes_on_the_results": {"notes": ["In 10²¹ V/m², Vzz comes out as +5.08 (asymmetry 0.85) at Pd1, +1.68 (asymmetry 0.32) at Pd2, +4.06 (asymmetry 0.54) at Pd3, −4.91 (asymmetry 0.40) at Pd4, −6.25 (asymmetry 0.21) at Pd5, +4.39 (asymmetry 0.88) at Pd6, +5.47 (asymmetry 0.83) at Pd7 and −5.1 (asymmetry 0.59) at Pd8. That isn't given as a value, since it's what is left of large parts that cancel, on which our codes have disagreed.", "By Löwdin's projections, Sb's p orbital along the axis of Vzz holds 1.06 electrons, and the two across it 1.15 each on average. These counts move charge from anions to cations, so they compare only between sites with like neighbours, and to about 0.03 electron. In our tests an imbalance of under 0.2 electron followed the gradient poorly.", "At P1, P2 and P3, a coarser mesh of k-points may change the gradient by up to a quarter, or by 0.04 × 10²¹ V/m² where it is small.", "Where the asymmetry is near 1, Vzz's sign and axis say little."]}, "run_times": {"this_property": ["r²SCAN single point with electric field gradients, 2 runs (22 atoms): 58 s (648 k-points) and 75 s (336 k-points) on 16 vCPUs.", "r²SCAN single point (22 atoms, 336 k-points): 2.0 min on 16 vCPUs (Intel Xeon).", "Together these used 68 vCPU-minutes."]}}